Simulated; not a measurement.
{"formula": "Cr4Al11", "space_group": "P-1", "property": "vacancy", "of": {"defect": "Al vacancy", "site": ["Al", "2i", 0.0565, 0.798, 0.3261], "charge": 0}, "method": {"name": "r²SCAN supercell, relaxed in a fixed cell", "program": "dft", "known_error": "In 25 pure metals the vacancy's energy was 0.3 eV from the measured one on average and up to 1.1 eV off; no alloy or metallic compound was checked, and of magnetic compounds only two oxides, whose O vacancies were 0.3 and 0.9 eV too high."}, "notes": ["It is in an antiferromagnetic supercell of 60 atoms that repeats every 9.8 Å.", "In the compound the chemical potential of Al is at most its element's, and wherever it is lower, the vacancy costs less by as much.", "An element's sites are numbered in the order in which the structure lists them.", "The remaining notes are on the crystal's structure and ground state.", "r²SCAN puts the magnetic metals Cr, Fe and Co too low in energy beside many of their compounds, so one that has been made can seem unstable, most of all where that element is among its competing phases.", "r²SCAN can give a metal moments that are too large, or that the real one lacks, and can choose the wrong order."], "values": {"formation_energy_with_its_atom_put_in_its_element_eV": 1.4, "the_same_with_no_atom_moved_eV": 1.86, "element_as": "fcc Al (space group Fm-3m)", "change_of_net_moment_muB": 0.0}, "structure": {"cell": {"a": 5.134, "b": 5.155, "c": 8.888, "alpha": 74.47, "beta": 90.49, "gamma": 79.48}, "sites": [["Cr", "2i", 0.2833, 0.8474, 0.6038], ["Cr", "2i", 0.3467, 0.597, 0.1314], ["Al", "1a", 0, 0, 0], ["Al", "2i", 0.0565, 0.798, 0.3261], ["Al", "2i", 0.1492, 0.5175, 0.8754], ["Al", "2i", 0.2062, 0.2519, 0.362], ["Al", "2i", 0.4283, 0.3258, 0.6232], ["Al", "2i", 0.4988, 0.0945, 0.124]], "relaxed_in": "r²SCAN", "starting_structure": "a calculated one from the Materials Cloud three-dimensional crystals database, as copied in the data set Massive Atomic Diversity"}, "ground_state": {"method": "r²SCAN", "program": "dft", "energy_above_hull_meV_per_atom": 79, "magnetic_order": "antiferromagnetic"}, "notes_on_the_results": {"notes": ["Of the sites that DFT relaxed, the cheapest is Al2.", "Relaxing moves the nearest atoms: 3 Cr by between 0.01 Å inwards and 0.13 Å outwards; 5 Al by 0.01 to 0.62 Å inwards. The distances that shorten by 0.4 Å or more, to under 3.6 Å, are 1 Al–Al from 3.98 to 3.06 Å, 1 Al–Cr from 4.04 to 3.32 Å, 1 Al–Al from 3.86 to 3.16 Å, 1 Al–Cr from 4.04 to 3.54 Å, 2 Al–Al from 3.98 to 3.43 Å and 1 Al–Al from 4.20 to 3.59 Å.", "A learned potential (PET-OMat) gave DFT its first guesses, and found no other low minimum by pushing the atoms around this vacancy. From the undistorted crystal, DFT reached the same energy. Also relaxed: Al1 from the undistorted crystal, 0.13 eV higher (its largest move is Al's 1.42 Å and its shortest new contact is Al–Al at 2.70 Å); Al1 from its first guess, 0.17 eV higher (its largest move is Al's 0.85 Å and its shortest new contact is Al–Al at 2.84 Å); Al4, 0.32 eV higher (its largest move is Al's 0.57 Å and its shortest new contact is Al–Al at 2.93 Å); Al5, 0.40 eV higher; Al6, 0.67 eV higher; Al3, 0.71 eV higher."]}, "run_times": {"this_property": ["The learned potential PET-OMat, relaxations of a supercell with a vacancy (59 atoms, 6 defect positions): 48 s on 16 vCPUs (Intel Xeon).", "r²SCAN relaxation in a fixed cell, 13 runs (3×3×3 k-mesh, spin-polarised): from 99 s (59 atoms, 5 steps) to 3.1 min (59 atoms, 9 steps) on 16 vCPUs (AMD EPYC), summing to 30 min.", "r²SCAN single point, 11 runs (spin-polarised): from 12 s (30 atoms, 54 k-points) to 6.9 min (59 atoms, 180 k-points) on 16 vCPUs (AMD EPYC), summing to 28 min.", "Together these used 16 vCPU-hours.", "Its runs, timed or not, include those on the perfect crystal, but not any shared ones behind its element's energy."]}}